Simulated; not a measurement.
{"formula": "FeIn2O4", "space_group": "I4_1/amd", "property": "a calculation that gave no result", "of": {"calculation": "the electrons' response", "settings": {"functional": "hse06"}}, "method": {"name": "the electrons' response in HSE06, for the crystal as relaxed in r²SCAN+U (U = 2.5 eV on Fe)", "program": "dft"}, "notes": ["The remaining notes are on the crystal's structure and ground state.", "In our tests on oxides, the gap in r²SCAN with a U missed measured ones by 0.5 eV on average, and was about as often too wide as too narrow.", "r²SCAN+U can choose the wrong magnetic order, or give one to a crystal that really has none."], "caution": "The crystal's structure or ground state is in some doubt; see the notes after the results.", "structure": {"origin_choice": 2, "cell": {"a": 6.308, "c": 9.142}, "sites": [["Fe", "4a", 0, 0.75, 0.125], ["In", "8d", 0, 0, 0.5], ["O", "16h", 0, 0.0119, 0.261]], "relaxed_in": "r²SCAN+U (U = 2.5 eV on Fe)", "starting_structure": "a calculated one from the Open Quantum Materials Database"}, "ground_state": {"method": "r²SCAN+U", "program": "dft", "energy_above_hull_meV_per_atom": 36, "magnetic_order": "antiferromagnetic"}, "notes_on_the_results": {"notes": ["The hybrid's run starts from a semilocal one with whole bands filled, and that did not reach self-consistency, as can happen where it has no gap.", "The remaining notes are on the crystal's structure and ground state.", "The lowest calculated mixture of competing phases rests on the fitted energy of Fe, with which that metal's compounds are usually off by 0.1 eV for each of its atoms, and seldom by over 0.3. Alloys and other metal-rich compounds of Fe are left out in r²SCAN+U, and one of them might lower the mixture."]}, "run_times": {"this_calculation": ["HSE06 single point (14 atoms, 75 k-points, spin-polarised): 76 s on 16 vCPUs (AMD EPYC).", "HSE06 DFPT permittivity and Born charges with their ground state, with its SCF unconverged, 2 runs (14 atoms, 75 k-points, spin-polarised): 33 to 59 s each on 32 vCPUs (Intel Xeon).", "Together these used 69 vCPU-minutes."]}}